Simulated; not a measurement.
{"formula": "Ti7SiN8", "space_group": "Fm-3m", "property": "electron–phonon coupling and superconductivity", "method": {"name": "Harmonic phonons and their coupling to the electrons by linear response in r²SCAN, without spin–orbit coupling, and then the isotropic Eliashberg equations, with an assumed μ* of 0.13, the conventional value (arXiv:cond-mat/9604124), which we take at the phonons' root mean square energy", "program": "dft", "known_error": "In our tests on 39 superconductors it gave 0.3 to 5.5 times the measured transition temperature, and typically 1.3 times, on 20 its λ was typically 1.5 times the value inferred from experiment, and a few metals that hardly superconduct, or don't, got transitions of up to 12 K."}, "notes": ["The mesh of phonons stands for a supercell 12 Å wide. The electrons' smearing of 0.4 eV, with which the phonons were calculated, can hide a weak charge-density wave. For the sums over the Fermi surface, the phonons and their coupling were interpolated onto a much denser mesh.", "Spin fluctuations are left out, and if they are strong here they would lower the transition, or remove it.", "Our own script gets the gap at 0 K, which is Δ and not 2Δ, from the isotropic transition by Mitrović's fit, the coherence length from that gap, and the penetration depth from λ and the plasma energy, as means over directions for a crystal without defects."], "structure": {"cell": {"a": 8.403}, "sites": [["Ti", "4a", 0, 0, 0], ["Ti", "24d", 0, 0.25, 0.25], ["Si", "4b", 0.5, 0.5, 0.5], ["N", "8c", 0.25, 0.25, 0.25], ["N", "24e", 0.2688, 0, 0]], "relaxed_in": "r²SCAN", "starting_structure": "an ordered model of a disordered alloy, made by putting other elements into a structure from the Materials Project or the Crystallography Open Database and relaxing it with the learned potential PET-OMat"}, "values": {"electron_phonon_coupling_lambda": 0.8, "lambda_by_the_element_that_moves": {"Ti": 0.56, "Si": 0.04, "N": 0.2}, "three_lowest_branches_share_of_lambda_percent": 22, "most_strongly_coupled_share_of_the_zone_that_gives_half_of_lambda_percent": 46, "superconducting_temperature_K": 12, "superconducting_temperature_at_other_mu_star_K": {"0.10": 16, "0.16": 9.4}, "superconducting_temperature_anisotropic_K": 13, "superconducting_temperature_by_mcmillans_formula_K": 13, "superconducting_temperature_by_allen_and_dynes_formula_K": 14, "superconducting_gap_meV": 2.0, "gap_spread_percent": 45, "london_penetration_depth_nm": 49, "coherence_length_nm": 27, "sommerfeld_coefficient_with_phonon_enhancement_mJ_per_K2_per_mol_of_formula_units": 32, "states_of_both_spins_at_fermi_level_per_eV_per_atom": 0.48, "plasma_energy_eV": 5.4, "root_mean_square_fermi_speed_1e6_m_per_s": 0.46, "coupling_weighted_logarithmic_mean_phonon_energy_meV": 30, "coupling_weighted_root_mean_square_phonon_energy_meV": 38, "lambda_times_mean_square_phonon_energy_meV2": 1200, "phonon_energy_below_which_half_of_lambda_lies_meV": 26, "highest_phonon_energy_meV": 81}, "ground_state": {"method": "r²SCAN", "program": "dft", "energy_above_hull_meV_per_atom": 175, "magnetic_order": "none"}, "notes_on_the_results": {"notes": ["The anisotropic transition temperature is from equations that let the gap vary over the Fermi surface, and follow the density of states away from the Fermi level. At a quarter of that temperature, the middle 90% of the states at the Fermi level have gaps of 1.55 to 2.47 meV, a spread of 45% of their mean.", "With an eighth of the points on the mesh for the Fermi surface, λ comes out within 1%, and the transition within 0.1 K. The full mesh's density of states is within 3% of the converged one. The phonons' own mesh wasn't refined."]}, "run_times": {"this_property": ["r²SCAN single point, 2 runs (16 atoms): 4 s (4×4×4 k-mesh) and 14 s (9×9×9 k-mesh) on 4 vCPUs (AMD EPYC).", "r²SCAN relaxation (16 atoms, 7×7×7 k-mesh, 4 steps): 8 s on 16 vCPUs (AMD EPYC).", "r²SCAN DFPT electron–phonon coupling with its ground state, Boltzmann resistivity and Eliashberg equations (16 atoms, 6×6×6 k-mesh, 2×2×2 q-mesh, 14×14×14 fine k- and q-mesh): 58 min on 16 vCPUs (AMD EPYC).", "Together these used 15 vCPU-hours."]}}